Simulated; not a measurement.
{"formula": "Zr4Nb2C3Bi3", "space_group": "C2/c", "property": "electric field gradients and quadrupole couplings", "method": {"name": "r²SCAN", "program": "dft", "known_error": "In our tests on 74 crystals, 83 quadrupole couplings of various elements lay typically 10% from the measured ones, and within 25% four times in five, though small ones can be far off."}, "notes": ["The gradients are for atoms at rest. Vzz is the tensor's principal value of largest size. A coupling is the size of eQVzz/h, for the isotope's tabulated quadrupole moment Q (Stone, IAEA, INDC(NDS)-0833, 2021, and for Bi arXiv:2503.19488). A site's number counts its element's sites in the structure's order. The gradients are calculated with harder PAW data than usual, which can change the gradients at elements other than Bi by about a tenth.", "Spin–orbit coupling is left out, which can move the gradients at and beside Bi. In our tests it moved some heavy elements' by next to nothing, and Bi's in Bi₂Se₃ by over half."], "caution": "Some of these results are doubtful; see the notes after them.", "structure": {"cell": {"a": 10.383, "b": 6.032, "c": 14.315, "beta": 104}, "sites": [["Zr", "8f", 0.1117, 0.0812, 0.0849], ["Zr", "8f", 0.2206, 0.0839, 0.4153], ["Nb", "8f", 0.0598, 0.4154, 0.9259], ["C", "4c", 0.25, 0.25, 0], ["C", "8f", 0.0826, 0.2526, 0.5], ["Bi", "4e", 0, 0.903, 0.25], ["Bi", "8f", 0.1606, 0.4216, 0.2495]], "relaxed_in": "r²SCAN", "starting_structure": "a calculated one from the Open Quantum Materials Database"}, "values": {"sites": {"Zr1": {"Vzz_1e21_V_per_m2": 3.02, "asymmetry": 0.08, "isotope": "91Zr", "quadrupole_coupling_size_MHz": 12.8, "highest_NQR_line_MHz": 3.85}, "Zr2": {"Vzz_1e21_V_per_m2": 2.87, "asymmetry": 0.16, "isotope": "91Zr", "quadrupole_coupling_size_MHz": 12.2, "highest_NQR_line_MHz": 3.65}, "Nb": {"Vzz_1e21_V_per_m2": 5.08, "asymmetry": 0.12, "isotope": "93Nb", "quadrupole_coupling_size_MHz": 39.3, "highest_NQR_line_MHz": 6.54}, "C1": {"Vzz_1e21_V_per_m2": -0.29, "asymmetry": 0.18}, "C2": {"Vzz_1e21_V_per_m2": -0.12, "asymmetry": 0.77}, "Bi1": {"Vzz_1e21_V_per_m2": -46.7, "asymmetry": 0.44, "Vzz_axis": "at 42° to its shortest bond (to Zr)", "isotope": "209Bi", "quadrupole_coupling_size_MHz": 476, "highest_NQR_line_MHz": 78.2}, "Bi2": {"Vzz_1e21_V_per_m2": -48.8, "asymmetry": 0.52, "Vzz_axis": "at 41° to its shortest bond (to Zr)", "isotope": "209Bi", "quadrupole_coupling_size_MHz": 498, "highest_NQR_line_MHz": 81.2}}}, "ground_state": {"method": "r²SCAN", "program": "dft", "energy_above_hull_meV_per_atom": 82, "magnetic_order": "none"}, "notes_on_the_results": {"notes": ["By Löwdin's projections, Bi1's p orbital along the axis of Vzz holds 1.32 electrons, and the two across it 1.10 each on average; Bi2's p orbital along the axis of Vzz holds 1.32 electrons, and the two across it 1.10 each on average. These counts move charge from anions to cations, so they compare only between sites with like neighbours, and to about 0.03 electron. In our tests such counts followed large changes of a gradient, but not always those of about 10%.", "At Zr1, Zr2, Nb, C1 and C2, a coarser mesh of k-points may change the gradient by up to a quarter, or by 0.04 × 10²¹ V/m² where it is small."]}, "run_times": {"this_property": ["r²SCAN single point with electric field gradients, 2 runs (24 atoms, 800 eV cutoff): 77 s (192 k-points) and 2.7 min (432 k-points) on 16 vCPUs (Intel Xeon).", "r²SCAN single point (24 atoms, 243 k-points): 53 s on 16 vCPUs (Intel Xeon).", "Together these used 78 vCPU-minutes."]}}